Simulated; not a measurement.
{"formula": "In3WO7", "space_group": "P1", "property": "effective masses", "method": {"name": "r²SCAN+U without spin–orbit coupling or phonons, as the bare bands' conductivity masses, averaged over each edge's carriers at 300 K", "program": "The DFT code and BoltzTraP2 26.3.1"}, "notes": ["A carrier's mass is the harmonic mean over directions.", "The distance to the next band is the least at one k-point, among the states within 0.1 eV of the edge.", "Spin–orbit coupling on its heavy atoms can change the masses markedly.", "The moments are held in their order, which a real crystal may have lost at 300 K. Another order, even of nearly the same energy, can halve or double a heavy mass.", "These masses can depend strongly on the U, and with the same U two codes differed by a quarter in one of our tests. Real carriers in such a crystal may hop as small polarons, which are left out.", "The remaining notes are on the crystal's structure and ground state.", "The gap in r²SCAN+U may be too narrow, but a U on Mo or W can also open a gap in a crystal that is really a metal.", "The magnetic orders were compared without spin–orbit coupling, which is strong on W, and can change which is lowest.", "r²SCAN+U can choose the wrong magnetic order, or give one to a crystal that really has none.", "A U can give moments to a compound with one d electron that really has none, as it does the metal SrVO₃, and VO₂, whose ions really pair.", "With a U, an order of the d orbitals can distort a crystal far more than it really does."], "caution": "Some of these results are doubtful; see the notes after them.", "structure": {"cell": {"a": 6.184, "b": 6.353, "c": 7.195, "alpha": 89.95, "beta": 89.95, "gamma": 71.29}, "sites": [["In", "1a", 0, 0, 0], ["In", "1a", 0.0063, 0.9527, 0.5007], ["In", "1a", 0.4748, 0.4747, 0.4954], ["In", "1a", 0.4873, 0.9997, 0.7533], ["In", "1a", 0.5186, 0.9523, 0.2532], ["In", "1a", 0.533, 0.4777, 0.9956], ["W", "1a", 0.0085, 0.4732, 0.2528], ["W", "1a", 0.9991, 0.4798, 0.7546], ["O", "1a", 0.0575, 0.5689, 0.504], ["O", "1a", 0.0982, 0.1348, 0.7257], ["O", "1a", 0.1148, 0.1471, 0.2858], ["O", "1a", 0.3088, 0.4659, 0.2163], ["O", "1a", 0.3187, 0.4138, 0.7788], ["O", "1a", 0.3815, 0.822, 0.5091], ["O", "1a", 0.3844, 0.833, 0.9956], ["O", "1a", 0.6211, 0.1199, 0.4961], ["O", "1a", 0.6229, 0.1298, 0.0088], ["O", "1a", 0.6873, 0.5438, 0.2772], ["O", "1a", 0.6984, 0.4889, 0.7163], ["O", "1a", 0.8934, 0.8081, 0.7832], ["O", "1a", 0.9102, 0.8202, 0.2273], ["O", "1a", 0.9484, 0.3756, 0.0044]], "relaxed_in": "r²SCAN+U (U = 3 eV on W)", "starting_structure": "a calculated one from the Alexandria database"}, "values": {"electron_mass_mₑ": 0.43, "electron_masses_by_direction_mₑ": {"at 9° from [1−1−1]": 0.41, "at 13° from [1−11]": 0.42, "at 11° from [110]": 0.45}, "electron_density_of_states_mass_mₑ": 0.42, "effective_density_of_conduction_states_at_300_K_per_cm3": 6.9e+18, "distance_to_the_next_conduction_band_of_its_spin_eV": 1.3, "hole_mass_mₑ": 17, "hole_masses_by_direction_mₑ": {"at 12° from the normal to the ac plane": 10, "at 18° from a": 24, "at 19° from c": 27}, "hole_density_of_states_mass_mₑ": 12, "effective_density_of_valence_states_at_300_K_per_cm3": 1.1e+21, "distance_to_the_next_valence_band_of_its_spin_eV": 0.01}, "ground_state": {"method": "r²SCAN+U", "program": "dft", "energy_above_hull_meV_per_atom": 81, "magnetic_order": "antiferromagnetic"}, "notes_on_the_results": {"notes": ["The magnetic cell is twice as large as the crystal's primitive cell. That folds the bands, so the next band can be the same one, brought from another wavevector.", "The remaining notes are on the crystal's structure and ground state.", "The crystal's structure is within 0.1 Å of space group P2_1.", "The crystal's relaxation began in space group C222_1 with 22 atoms in the primitive cell, and didn't keep that symmetry."], "on_the_method": {"known_error": "We have no test on magnets or on bands as narrow as its holes', whose masses depend strongly on the functional and the U, and whose real carriers often hop as small polarons."}}, "run_times": {"this_property": ["r²SCAN+U single point with band energies, 6 runs (44 atoms, 192 k-points, spin-polarised): from 3.2 min (bands at 7 k-points) to 8.2 min (bands at 320 k-points) on 16 vCPUs (AMD EPYC), summing to 37 min.", "BoltzTraP2, band interpolation and Boltzmann transport (44 atoms, 6 bands, 587 irreducible k-points): 18 s on 4 vCPUs (AMD EPYC).", "Together these used 9.9 vCPU-hours."]}}